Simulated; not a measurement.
{"material": "amorphous Al₄₅Sr₃₃Hf₂₂ oxide", "nominal_atomic_percent": {"Al": 18.4, "Hf": 9.0, "O": 59.1, "Sr": 13.5}, "how_its_cells_were_made": "The learned potential PET-MAD-S 1.6 cooled 6 melts of about 98 atoms (starting temperature 3800 to 4400 K) at 84 to 97 K/ps, with its pressure corrected to DFT's, to 45% of their starting temperature, and then to 300 K in a few ps. VASP, in r²SCAN+rVV10 without spin, then relaxed each glass's atoms and volume at 0 K. Springs kept the hot anions from pairing. So fast a quench leaves more disorder than a real glass has, and the composition may really crystallise or unmix.", "cell": "Number 5 of 6. One cell's values scatter about the glass's.", "atoms_in_the_cell": {"Al": 18, "Hf": 9, "O": 58, "Sr": 13}, "structure": {"method": "A learned potential's quench, last relaxed in r²SCAN+rVV10 by our DFT code.", "cubic_cell_side_angstrom": 11.18, "positions_angstrom": {"Al": [[3.78, 4.68, 0.6], [1.64, 8.3, 2.53], [8.95, 5.66, 10.74], [3.5, 5.9, 3.57], [6.13, 2.9, 7.39], [1.08, 0.56, 3.04], [5.92, 0.32, 5.36], [0.25, 0.62, 7.34], [9.69, 1.27, 1.73], [8.45, 2.97, 9.39], [6.05, 4.79, 9.71], [7.89, 6.57, 7.94], [2.57, 0.03, 5.73], [7.77, 0.13, 10.98], [2.56, 1.84, 0.53], [1.72, 7.23, 10.97], [7.53, 8.49, 10.68], [11.14, 1.76, 9.99]], "Hf": [[8.8, 4.59, 2.87], [0.54, 5.75, 4.93], [9.57, 3.63, 6.76], [6.74, 5.02, 4.83], [6.64, 10.25, 2.3], [0.24, 8.86, 5.42], [7.74, 8.25, 5.31], [4.43, 9.85, 11.05], [4.87, 6.23, 6.91]], "O": [[8.38, 7.13, 9.88], [7.76, 4.4, 10.21], [8.05, 6.44, 3.89], [7.06, 10.2, 5.84], [2.32, 5.08, 4.56], [2.36, 5.58, 0.01], [5.84, 8.52, 10.37], [7.85, 1.71, 10.36], [8.53, 3.91, 5.03], [4.92, 6.17, 4.61], [10.17, 2.94, 9.1], [8.22, 8.25, 7.38], [1.43, 10.06, 2.58], [3.81, 4.73, 2.36], [7.08, 6.43, 6.23], [0.63, 7.63, 3.84], [8.33, 0.2, 1.5], [8.25, 9.97, 9.97], [10.62, 5.36, 10.66], [6.55, 0.59, 3.71], [4.24, 10.39, 9.08], [9.2, 2.96, 1.86], [10.34, 1.77, 6.59], [4.83, 9.58, 1.94], [8.54, 5.82, 1.29], [1.8, 1.92, 2.11], [5.36, 5.21, 0.06], [0.17, 4.43, 6.31], [5.83, 1.31, 6.81], [2.14, 9.48, 5.71], [10.77, 10.31, 6.64], [0.89, 7.78, 9.5], [3.92, 2.92, 0.42], [6.21, 6.03, 8.5], [6.09, 0.0, 0.37], [1.74, 0.99, 4.57], [9.2, 5.38, 7.81], [0.24, 7.23, 6.44], [4.21, 0.04, 5.14], [4.91, 8.17, 6.76], [1.52, 2.49, 10.4], [0.09, 0.26, 9.07], [9.48, 8.96, 4.62], [2.94, 8.52, 10.98], [6.62, 8.75, 3.71], [3.11, 7.44, 2.89], [6.74, 4.27, 2.95], [5.4, 3.34, 8.93], [10.7, 5.15, 3.31], [7.85, 2.96, 7.73], [2.02, 0.74, 7.22], [3.14, 6.13, 7.7], [7.71, 8.68, 1.24], [10.52, 0.71, 3.14], [0.71, 7.8, 1.13], [5.55, 4.1, 6.21], [10.7, 1.07, 0.35], [3.01, 0.24, 0.07]], "Sr": [[3.6, 1.49, 8.94], [4.29, 8.88, 4.42], [0.96, 10.16, 11.18], [9.09, 0.36, 5.05], [10.1, 8.96, 8.64], [0.67, 5.46, 8.57], [9.68, 7.76, 2.39], [2.84, 8.59, 8.14], [6.31, 9.83, 8.1], [3.25, 2.76, 3.98], [6.15, 6.82, 1.89], [6.39, 2.68, 1.02], [0.54, 4.19, 1.11]]}}, "density": {"method": "The volume that VASP's r²SCAN+rVV10 gave after the learned potential's quench.", "known_error": "It was 4% from the measured density (root mean square) in 45 oxide glasses and dense films.", "g_per_cm3": 4.94}, "thermal_conductivity": {"method": "Calculated by the harmonic theory of Allen and Feldman, in r²SCAN+rVV10 without spin, by our plane-wave PAW DFT code. That relaxed the cell's atoms again at its volume, to 0.003 eV/Å, and found its force constants by perturbation theory, at 500 eV and Γ. They were interpolated to 4×4×4 wavevectors, with the long-ranged forces of the Born charges. A mode's diffusivity sums its couplings to the others by the heat flux, and we gave that sum's delta function a Gaussian's standard deviation of 1.1 meV, which is four spacings of the lower half of the modes. The modes have Bose–Einstein statistics, and the structure is frozen at every temperature. Anharmonicity, the long free paths of sound waves, any electrons' heat and a film's interfaces are left out.", "known_error": "It usually reads low, and it failed its check on films. For about 55 bulk oxide glasses at room temperature, it gave a median 0.8 of the measured value, and 0.65 to 1.1 for eight in ten. About a quarter of those were measured as diffusivities, which we multiplied by our own heat capacities. For 19 oxide and nitride films the median was 0.8 too, but that range was 0.5 to 1.6, and it predicted the changes between one laboratory's films no better than assuming none. In–Zn and In–Ga–Zn oxides read 0.45 to 0.75, and no oxide of Hf or Zr could be checked. Other temperatures are nearly unchecked, and the cold values can be much lower still, as Si₃N₄'s was at 100 K.", "at_300_k_w_per_m_k": 0.727, "along_x_y_and_z_at_300_k_w_per_m_k": [0.687, 0.745, 0.749], "by_temperature_w_per_m_k": {"100 K": 0.374, "150 K": 0.511, "200 K": 0.609, "250 K": 0.678, "300 K": 0.727, "400 K": 0.79, "500 K": 0.826, "600 K": 0.848}}, "dielectric_response": {"method": "Perturbation theory in r²SCAN+rVV10 by our DFT code, on a shifted 2×2×2 mesh, with the ions' part from the harmonic modes at Γ. One soft mode can dominate that part in a cell.", "known_error": "These weren't themselves checked against measurements. In 356 oxide cells both constants were a median 2% above those of a method in VASP, whose static constant erred by about 25% against measured oxides. That one was 1.6 to 1.8 times too high for five of nine films with much La or Zr, and only 0.4 to 0.6 of the four highest measured constants, those of Nb₂O₅, SrTa₂O₆, LaLuO₃ and a bismuth borate.", "electronic_dielectric_constant": 3.1, "static_dielectric_constant": 11.2, "mean_born_charges_e": {"Al": 2.64, "Hf": 4.31, "O": -2.04, "Sr": 2.46}}, "run_times": ["r²SCAN+rVV10 relaxation, perturbation theory with a field and Allen–Feldman sums in our DFT code (98 atoms): 574 s on 16 vCPUs (AMD EPYC)."]}